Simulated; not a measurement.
{"formula": "Nd3MnGaS7", "space_group": "P6_3", "property": "infrared spectrum", "method": {"name": "r²SCAN, from the harmonic vibrations at Γ and the Born charges, with those charges from Berry phases, and with the electronic permittivity in HSE06", "program": "our DFT code", "known_error": "In our tests of r²SCAN on 200 measured infrared and Raman lines of 41 crystals, half of the frequencies were within 1.6% and nine in ten within 7%, soft ones worst, but no intensity was compared with a measurement; none of those tests used our PAW files with 4f in the core or was on a magnet."}, "notes": ["By symmetry, the optical modes are 12E2, seen in Raman spectra alone; 11A + 11E1, seen in both Raman and infrared spectra; and 12B, seen in neither.", "Only a few kinds of bond are examined in naming a mode's motion, so it may also stretch others.", "The lines are at their harmonic, transverse frequencies. Stability away from Γ wasn't calculated. Intensities are areas, averaged over directions and for a mole of the formula as it's written. A relative one has the largest as 100, and is null where symmetry forbids the line. Brackets give the direction of the field that is absorbed. Only the main shares of the kinetic energy are given.", "The remaining notes are on the crystal's structure and ground state.", "Nd is calculated as trivalent, with its 4f electrons held in the core, so their moment and levels are left out. Its PAW file is pslibrary's, regenerated with an added f projector that was set by agreement with VASP.", "r²SCAN can choose the wrong magnetic order, or give one to a crystal that really has none."], "caution": "Some of these results are doubtful; see the notes after them.", "values": {"infrared_active_lines": 22, "strongest_line_cm-1": 201, "its_intensity_km_per_mol": 1366, "total_intensity_km_per_mol": 5763, "highest_polar_longitudinal_frequency_cm-1": 396, "lines": [{"frequency_cm-1": 50, "symmetry": "A (∥ c)", "relative_intensity": 0, "raman_active": true, "kinetic_energy": "Nd 84%"}, {"frequency_cm-1": 75, "symmetry": "E2", "relative_intensity": null, "raman_active": true, "kinetic_energy": "Nd 87%"}, {"frequency_cm-1": 77, "symmetry": "E1 (⊥ c)", "relative_intensity": 0, "raman_active": true, "kinetic_energy": "Nd 89%"}, {"frequency_cm-1": 77, "symmetry": "B", "relative_intensity": null, "raman_active": false, "kinetic_energy": "Nd 91%"}, {"frequency_cm-1": 82, "symmetry": "E2", "relative_intensity": null, "raman_active": true, "kinetic_energy": "Nd 68%"}, {"frequency_cm-1": 84, "symmetry": "B", "relative_intensity": null, "raman_active": false, "kinetic_energy": "Nd 68%, Ga 17%"}, {"frequency_cm-1": 87, "symmetry": "A (∥ c)", "relative_intensity": 0, "raman_active": true, "kinetic_energy": "Mn 63%, S 22%"}, {"frequency_cm-1": 90, "symmetry": "E1 (⊥ c)", "relative_intensity": 0, "raman_active": true, "kinetic_energy": "Nd 69%, Mn 19%"}, {"frequency_cm-1": 98, "symmetry": "E2", "relative_intensity": null, "raman_active": true, "kinetic_energy": "Nd 72%, Ga 18%"}, {"frequency_cm-1": 112, "symmetry": "E1 (⊥ c)", "relative_intensity": 4, "raman_active": true, "kinetic_energy": "Ga 44%, S 29%, Nd 16%"}, {"frequency_cm-1": 115, "symmetry": "E2", "relative_intensity": null, "raman_active": true, "kinetic_energy": "Mn 36%, Ga 29%, S 22%"}, {"frequency_cm-1": 128, "symmetry": "E2", "relative_intensity": null, "raman_active": true, "kinetic_energy": "Mn 43%, Nd 32%, S 15%"}, {"frequency_cm-1": 133, "symmetry": "B", "relative_intensity": null, "raman_active": false, "kinetic_energy": "Nd 90%"}, {"frequency_cm-1": 137, "symmetry": "E1 (⊥ c)", "relative_intensity": 22, "raman_active": true, "kinetic_energy": "Nd 40%, S 36%, Mn 21%"}, {"frequency_cm-1": 145, "symmetry": "A (∥ c)", "relative_intensity": 0, "raman_active": true, "kinetic_energy": "Ga 35%, S 35%, Nd 24%"}, {"frequency_cm-1": 152, "symmetry": "A (∥ c)", "relative_intensity": 71, "raman_active": true, "kinetic_energy": "S 46%, Nd 33%, Mn 18%", "motion": "stretches Mn–S"}, {"frequency_cm-1": 163, "symmetry": "B", "relative_intensity": null, "raman_active": false, "kinetic_energy": "Ga 34%, S 25%, Mn 23%"}, {"frequency_cm-1": 167, "symmetry": "A (∥ c)", "relative_intensity": 13, "raman_active": true, "kinetic_energy": "Nd 69%, S 26%"}, {"frequency_cm-1": 175, "symmetry": "E1 (⊥ c)", "relative_intensity": 34, "raman_active": true, "kinetic_energy": "S 89%"}, {"frequency_cm-1": 180, "symmetry": "B", "relative_intensity": null, "raman_active": false, "kinetic_energy": "Mn 45%, S 27%, Nd 16%"}, {"frequency_cm-1": 187, "symmetry": "B", "relative_intensity": null, "raman_active": false, "kinetic_energy": "S 87%", "motion": "turns GaS₄ groups"}, {"frequency_cm-1": 188, "symmetry": "E2", "relative_intensity": null, "raman_active": true, "kinetic_energy": "S 88%", "motion": "stretches Mn–S"}, {"frequency_cm-1": 199, "symmetry": "A (∥ c)", "relative_intensity": 7, "raman_active": true, "kinetic_energy": "S 84%", "motion": "turns GaS₄ groups"}, {"frequency_cm-1": 201, "symmetry": "E2", "relative_intensity": null, "raman_active": true, "kinetic_energy": "S 87%"}, {"frequency_cm-1": 201, "symmetry": "E1 (⊥ c)", "relative_intensity": 100, "raman_active": true, "kinetic_energy": "S 69%, Mn 22%", "motion": "stretches Mn–S"}, {"frequency_cm-1": 217, "symmetry": "E1 (⊥ c)", "relative_intensity": 31, "raman_active": true, "kinetic_energy": "S 90%"}, {"frequency_cm-1": 217, "symmetry": "A (∥ c)", "relative_intensity": 3, "raman_active": true, "kinetic_energy": "S 89%"}, {"frequency_cm-1": 224, "symmetry": "E2", "relative_intensity": null, "raman_active": true, "kinetic_energy": "S 96%"}, {"frequency_cm-1": 231, "symmetry": "E2", "relative_intensity": null, "raman_active": true, "kinetic_energy": "S 93%"}, {"frequency_cm-1": 233, "symmetry": "E1 (⊥ c)", "relative_intensity": 1, "raman_active": true, "kinetic_energy": "S 88%"}, {"frequency_cm-1": 240, "symmetry": "B", "relative_intensity": null, "raman_active": false, "kinetic_energy": "S 96%"}, {"frequency_cm-1": 241, "symmetry": "A (∥ c)", "relative_intensity": 23, "raman_active": true, "kinetic_energy": "S 83%", "motion": "bends GaS₄ groups"}, {"frequency_cm-1": 250, "symmetry": "B", "relative_intensity": null, "raman_active": false, "kinetic_energy": "S 84%", "motion": "stretches Mn–S"}, {"frequency_cm-1": 253, "symmetry": "E1 (⊥ c)", "relative_intensity": 59, "raman_active": true, "kinetic_energy": "S 90%"}, {"frequency_cm-1": 255, "symmetry": "E2", "relative_intensity": null, "raman_active": true, "kinetic_energy": "S 92%"}, {"frequency_cm-1": 260, "symmetry": "B", "relative_intensity": null, "raman_active": false, "kinetic_energy": "S 89%", "motion": "stretches Mn–S"}, {"frequency_cm-1": 273, "symmetry": "A (∥ c)", "relative_intensity": 7, "raman_active": true, "kinetic_energy": "S 95%", "motion": "stretches Mn–S"}, {"frequency_cm-1": 276, "symmetry": "E2", "relative_intensity": null, "raman_active": true, "kinetic_energy": "S 98%"}, {"frequency_cm-1": 278, "symmetry": "B", "relative_intensity": null, "raman_active": false, "kinetic_energy": "S 93%"}, {"frequency_cm-1": 292, "symmetry": "E1 (⊥ c)", "relative_intensity": 0, "raman_active": true, "kinetic_energy": "S 90%"}, {"frequency_cm-1": 339, "symmetry": "E1 (⊥ c)", "relative_intensity": 25, "raman_active": true, "kinetic_energy": "S 77%, Ga 22%", "motion": "stretches Ga–S antisymmetrically"}, {"frequency_cm-1": 344, "symmetry": "A (∥ c)", "relative_intensity": 1, "raman_active": true, "kinetic_energy": "S 98%", "motion": "stretches Ga–S symmetrically"}, {"frequency_cm-1": 346, "symmetry": "B", "relative_intensity": null, "raman_active": false, "kinetic_energy": "S 97%", "motion": "stretches Ga–S symmetrically"}, {"frequency_cm-1": 349, "symmetry": "E2", "relative_intensity": null, "raman_active": true, "kinetic_energy": "S 73%, Ga 26%", "motion": "stretches Ga–S antisymmetrically"}, {"frequency_cm-1": 381, "symmetry": "A (∥ c)", "relative_intensity": 17, "raman_active": true, "kinetic_energy": "S 79%, Ga 21%", "motion": "stretches Ga–S antisymmetrically"}, {"frequency_cm-1": 382, "symmetry": "B", "relative_intensity": null, "raman_active": false, "kinetic_energy": "S 78%, Ga 22%", "motion": "stretches Ga–S antisymmetrically"}]}, "structure": {"cell": {"a": 10.011, "c": 6.154}, "sites": [["Nd", "6c", 0.1483, 0.3772, 0], ["Mn", "2a", 0, 0, 0.3019], ["Ga", "2b", "1/3", "2/3", 0.4212], ["S", "2b", "1/3", "2/3", 0.7854], ["S", "6c", 0.0963, 0.2375, 0.5658], ["S", "6c", 0.0953, 0.5754, 0.2711]], "relaxed_in": "r²SCAN", "starting_structure": "a calculated one from the Materials Project"}, "ground_state": {"method": "r²SCAN", "program": "our DFT code", "energy_above_hull_meV_per_atom": 0, "magnetic_order_without_4f_moments": "antiferromagnetic"}, "notes_on_the_results": {"notes": ["The field's k-mesh was a little too coarse. So HSE06's response is corrected by half of the change that PBEsol+U shows from that mesh to a converged one, since HSE06's electronic permittivity changed by about that share in our tests. Uncorrected, the mean electronic permittivity is 6.35. In our tests HSE06's electronic permittivity was 5% below the measured one in MnO, and 7 to 25% below PBEsol+U's in four oxides.", "The Born charges, as means over directions and each element's atoms, are 4.18 for Nd, 2.29 for Mn, 2.63 for Ga and −2.49 for S. A line's dipole needn't follow from the mean Born charges, since their principal values run from 3.42 to 5.21 for Nd, from 1.96 to 2.96 for Mn and from −3.02 to −1.88 for S.", "The remaining notes are on the crystal's structure and ground state.", "Without a U, the gap in r²SCAN of a compound with moments on an open d shell can be several times too narrow."]}, "run_times": {"this_property": ["Our DFT code, r²SCAN finite-difference Γ-point phonons with their ground state (24 atoms, 45 k-points, spin-polarised): 25 min on 16 vCPUs (AMD EPYC).", "Our DFT code, r²SCAN single point with Berry-phase polarisation, 25 runs (24 atoms, 45 k-points, spin-polarised): 24 to 50 s each on 16 vCPUs (AMD EPYC), summing to 18 min.", "Our DFT code, HSE06 single point (24 atoms, 12 k-points, spin-polarised): 4.5 min on 16 vCPUs (AMD EPYC).", "Our DFT code, HSE06 DFPT permittivity and Born charges with their ground state (24 atoms, 12 k-points, spin-polarised): 27 min on 32 vCPUs (AMD EPYC).", "Our DFT code, PBEsol+U single point (24 atoms, 36 k-points, spin-polarised): 65 s on 4 vCPUs (AMD EPYC).", "Our DFT code, PBEsol+U single point (24 atoms, 96 k-points, spin-polarised): 40 s on 16 vCPUs (AMD EPYC).", "Our DFT code, PBEsol+U single point with band energies, 5 runs (24 atoms, 96 k-points, spin-polarised): from 47 s (bands at 25 k-points) to 1.8 min (bands at 72 k-points) on 16 vCPUs (AMD EPYC), summing to 6.4 min.", "Our DFT code, PBEsol+U DFPT permittivity and Born charges with their ground state (24 atoms, 12 k-points, spin-polarised): 1.8 min on 16 vCPUs (AMD EPYC).", "Our DFT code, PBEsol+U DFPT permittivity and Born charges with their ground state (24 atoms, 45 k-points, 288-point k-mesh for the field's response in a reduced basis, spin-polarised): 10 min on 32 vCPUs (Intel Xeon).", "Together these used 35 vCPU-hours."]}}